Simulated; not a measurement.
{"property": "how strain changes a hop's barrier", "host": "wurtzite BeO", "formula": "BeO", "defect": "Na on a site of Be paired with a vacancy of Be", "symbol": "Na_Be–v_Be", "method": "Plane-wave PAW DFT, in a supercell of 224 sites with one k-point away from Γ, Gaussian smearing of 0.01 eV and no symmetry, at 0 K and without vibrations, dispersion or spin–orbit coupling. The starts are the lowest form and the highest saddle of the lowest path for long-range travel that a search with elastic bands had found in r²SCAN, without strain and with an older build. That path keeps the vacancy within 3.8 Å of the guest. r²SCAN relaxed the atoms to 0.005 eV/Å without strain, and to 0.01 at each strain of the series. The saddle, to twice those forces, came from a minimum-mode search that tested its curvature and order once but not its ends, and was mostly followed by relaxations across that mode and our own Newton steps along it. HSE06 and PBEsol each moved the atoms again, without strain. Each method has its own lattice and elastic constants, and its cutoff's middle is 570 eV in r²SCAN, 510 eV in HSE06 and 510 eV in PBEsol. Each relaxed cell was searched for lower electronic states. A strained one starts from the unstrained structure and magnetic order, so another form may come lower under strain. Dipoles come from the stress less the perfect supercell's, averaged over the defect's own symmetry. Charged formation energies have Kumagai and Oba's correction, with r²SCAN's static permittivity and its slope in the strain. Their dipoles take the band edge's own slope, in place of the program's estimated offset. A barrier is a plain difference of energies.", "known_error": "This kind missed its check against measurements. The main methods missed five measured migration volumes, all small, by 93% of their mean size on average. Only one was in a host with a gap, germanium, where r²SCAN has the right sign but over twice the size. No saddle's anisotropy was checked. A migration volume can depend on the supercell's size, mostly in oxides and Ge. In r²SCAN a larger supercell changed 13 of 77 migration volumes by over 10% and 0.5 Å³, with a median of 19% among those. Ten of them were among the 32 in oxides, and two among the five in Ge.", "definitions": "Strain and stress are positive in tension. The conventional cell's a lies along x and its b in the plane of x and y, and tensors are listed as xx, yy, zz, yz, xz and xy. The elastic dipole is minus the formation energy's slope in the strain, with the atoms' chemical potentials fixed. The relaxation volume is that energy's slope in the pressure, where 1 Å³ is 6.24 meV/GPa. It's the crystal's change of volume at a fixed number of sites. An atom's listed neighbours are only its nearest, and may leave out bonds that are over about a tenth longer. So these volumes and the series leave out the new site that a vacancy's atom may take elsewhere, which its formation volume and enthalpy would include. A charged defect's values depend on where its electrons go, and have the Fermi level tied to the valence band's top unless they name the conduction band. Where a strain splits either edge, dipoles and slopes take its mean. The barrier is the saddle's energy over the lowest form's, which needn't lie beside it, and leaves out the defect's formation. The migration dipole is the saddle's less the mean over the lowest form's orientations, and a positive migration volume means that pressure raises the barrier. Under biaxial strain the crystal is a film on the named plane with a free face, and under uniaxial stress a bar along the named direction with free sides, both by linear elasticity. Slopes are for the printed orientation under each equivalent plane or direction. The series takes at each sign the one that lowers the energy most, as if the defect could turn, and does so for the form and the saddle separately, so it gives the easiest copy of this hop, which needn't be enough for long-range travel. The barrier's slopes hold only while a strain splits the lowest form's orientations by less than kT.", "notes": ["The guest and the vacancy have formal charges of one sign, so the pair may not stay together.", "This charge needn't be the stable one at a given Fermi level.", "The series changes the barrier by more than the margin at which the search met another form. No such rival was strained, so at the larger strains this needn't be the barrier to travel.", "Without strain, one such path runs only within one plane, or any equivalent one, and the search found none as low that spreads further."], "host_crystal": {"space_group": "P6_3mc", "a_b_c_Å": {"r²SCAN": [2.691, 2.691, 4.371], "HSE06": [2.684, 2.684, 4.357], "PBEsol": [2.692, 2.692, 4.371]}, "volume_per_atom_Å3": {"r²SCAN": 6.85, "HSE06": 6.8, "PBEsol": 6.86}, "bulk_modulus_GPa": {"r²SCAN": 225, "HSE06": 228, "PBEsol": 217}, "elastic_constants_in_r²SCAN_GPa": {"C11": 462, "C12": 125, "C13": 87, "C33": 501, "C44": 149, "C66": 168}, "band_gap_eV": {"r²SCAN": 8.56, "HSE06": 9.65, "PBEsol": 7.52}, "gap_under_pressure_meV_per_GPa": {"r²SCAN": 49.3, "HSE06": 50.0, "PBEsol": 48.1}}, "lowest_form": {"charge": -3, "net_spin_μB": 0, "structure_in_r²SCAN": {"point_group_within_0.1_Å": "m", "in_words": "One Na has 4 O at 1.95 to 2.07 Å and 7 Be at 2.62 to 2.82 Å, and lies 0.31 Å from a site of Be, which in the perfect crystal has 4 neighbours at a mean 1.65 Å. A site of Be, which in the perfect crystal has 4 neighbours at a mean 1.65 Å, is empty, with 4 O at 1.79 to 1.84 Å from its middle. The host's other largest moves are Be by 0.67 Å, O by 0.55 Å and O by 0.41 Å.", "nearest_atoms_Å": ["Na -0.59 0.34 -0.97", "O -0.96 0.55 0.93", "O 2.08 0.52 0.35", "O 0.59 -2.06 0.35", "O 0.60 -0.35 2.81", "O 0.92 -0.53 -1.89", "O -2.31 -0.45 -1.82", "O -0.76 2.23 -1.82", "Be -0.70 0.40 2.49", "Be 2.02 0.39 -1.21", "Be 0.67 -1.94 -1.21", "Be -0.80 2.07 1.03", "Be -2.19 -0.35 1.03", "Be 0.58 2.80 -1.23", "Be -2.13 -1.91 -1.24", "Be 0.66 -0.38 -3.40"]}, "Bader_charges_and_volumes_in_r²SCAN": "Na +0.84 e and 6.3 Å³; the perfect host's Be +1.76 e and 1.4 Å³; the perfect host's O -1.76 e and 12.3 Å³", "elastic_dipole_eV": {"r²SCAN": [33.5, 33.4, 13.8, 1.7, -3.0, -0.1], "HSE06": [34.3, 34.2, 15.3, 1.8, -3.0, 0.0], "PBEsol": [32.9, 32.9, 11.7, 1.7, -2.9, 0.0]}, "relaxation_volume_Å3": {"r²SCAN": 19.2, "HSE06": 19.7, "PBEsol": 19.1}, "relaxation_volume_with_the_Fermi_level_at_the_conduction_band_Å3": {"r²SCAN": -4.5, "HSE06": -4.3, "PBEsol": -4.0}}, "saddle": {"charge": -3, "net_spin_μB": 0, "structure_in_r²SCAN": {"point_group_within_0.1_Å": "1", "in_words": "One Na has 4 O at 1.99 to 2.01 Å, 1 Be at 2.46 Å and 9 Be at 2.66 to 2.78 Å, and lies on a site of Be, which in the perfect crystal has 4 neighbours at a mean 1.65 Å. One Be lies between the sites, with 2 O at 1.46 to 1.50 Å. A site of Be, which in the perfect crystal has 4 neighbours at a mean 1.65 Å, is empty, with 4 O at 1.71 to 1.84 Å from its middle. A site of Be, which in the perfect crystal has 4 neighbours at a mean 1.65 Å, is empty, with 4 O at 1.67 to 1.83 Å from its middle. The host's other largest moves are Be by 0.71 Å, O by 0.45 Å, O by 0.36 Å and O by 0.32 Å.", "nearest_atoms_Å": ["Be 0.66 -0.39 -0.04", "Na -1.57 0.42 -0.66", "O 1.27 0.44 1.00", "O -0.03 -0.66 -1.34", "O -1.69 0.46 1.33", "O -0.14 -2.03 0.76", "O 2.59 -0.52 -1.29", "O 1.10 2.11 -1.33", "O -0.19 -0.41 3.28", "O -1.57 2.27 -1.39", "O -3.17 -0.56 -1.38", "Be -1.48 0.34 2.92", "Be -0.16 -0.43 -2.88", "Be -1.58 2.00 1.48", "Be -2.96 -0.40 1.47", "Be -2.90 2.79 -0.77", "Be -0.20 2.79 -0.78", "Be -4.31 0.34 -0.77", "Be -1.56 2.00 -2.92", "Be -2.97 -1.99 -0.78"]}, "Bader_charges_and_volumes_in_r²SCAN": "Na +0.83 e and 6.2 Å³; Be +1.76 e and 1.6 Å³", "elastic_dipole_eV": {"r²SCAN": [35.0, 41.3, 13.0, 3.1, 2.7, -2.6], "HSE06": [35.7, 42.1, 14.6, 3.2, 2.5, -2.8], "PBEsol": [34.1, 40.2, 11.0, 3.2, 2.6, -2.6]}, "relaxation_volume_Å3": {"r²SCAN": 21.2, "HSE06": 21.7, "PBEsol": 21.0}, "relaxation_volume_with_the_Fermi_level_at_the_conduction_band_Å3": {"r²SCAN": -2.5, "HSE06": -2.3, "PBEsol": -2.1}}, "hop": {"largest_moves_between_its_ends": "Be by (-1.4, -0.8, 2.3) Å and Na by (1.2, 0.5, 0.0) Å", "barrier_eV": {"r²SCAN": 1.91, "HSE06": 1.92, "PBEsol": 1.85}, "migration_dipole_eV": {"r²SCAN": [1.6, 8.0, -0.8, 3.1, 2.7, -2.6], "HSE06": [1.5, 7.9, -0.7, 3.2, 2.5, -2.8], "PBEsol": [1.3, 7.4, -0.7, 3.2, 2.6, -2.6]}, "migration_volume_Å3": {"r²SCAN": 2.1, "HSE06": 2.0, "PBEsol": 1.9}, "slopes_of_the_barrier": {"meV_per_%_of_biaxial_strain": {"(0 0 1)": {"r²SCAN": -99, "HSE06": -96, "PBEsol": -89}}, "meV_per_%_of_strain_under_uniaxial_stress": {"[1 0 0]": {"r²SCAN": 2, "HSE06": 4, "PBEsol": 5}, "[1 1 0]": {"r²SCAN": -29, "HSE06": -27, "PBEsol": -24}, "[0 1 0]": {"r²SCAN": -85, "HSE06": -86, "PBEsol": -81}}}, "classical_rates_with_an_assumed_prefactor_of_1e13_per_s": {"at_400_°C": {"log10_of_hops_per_s": {"r²SCAN": -1.3, "HSE06": -1.4, "PBEsol": -0.8}, "factor_at_1_GPa_of_pressure": {"r²SCAN": 0.8, "HSE06": 0.8, "PBEsol": 0.81}, "range_of_the_methods_in_decades": 0.5}}}, "agreement_of_the_methods": "Each of the defect's volumes and slopes has 3 methods. Of the 8 that aren't close to zero, they agree on every sign, and their range is a median 8% of the largest size.", "series_in_r²SCAN": {"hydrostatic_pressure": {"volume_change_%": [-1.5, 0.0, 1.5], "pressure_GPa": [3.47, 0.0, -3.27], "lowest_form": {"mean_distance_from_Na_to_its_4_nearest_O_Å": [2.006, 2.017, 2.028], "mean_distance_from_an_empty_site_of_Be_to_its_neighbours_Å": [1.804, 1.821, 1.839]}, "saddle": {"mean_distance_from_Na_to_its_4_nearest_O_Å": [1.986, 1.997, 2.008], "mean_distance_from_an_empty_site_of_Be_to_its_neighbours_less_any_that_has_left_its_site_Å": [1.75, 1.764, 1.778]}, "barrier_eV": [1.956, 1.912, 1.868]}, "biaxial_strain_on_(0 0 1)": {"strain_%": [-2.0, -1.0, 0.0, 1.0, 2.0], "stress_GPa": [-12.19, -5.82, 0.0, 5.32, 10.16], "volume_change_per_unit_strain": 1.65, "lowest_form": {"mean_distance_from_Na_to_its_4_nearest_O_Å": [2.0, 2.008, 2.017, 2.027, 2.039], "mean_distance_from_an_empty_site_of_Be_to_its_neighbours_Å": [1.778, 1.799, 1.821, 1.844, 1.867]}, "saddle": {"mean_distance_from_Na_to_its_4_nearest_O_Å": [1.974, 1.985, 1.997, 2.01, 2.024], "mean_distance_from_an_empty_site_of_Be_to_its_neighbours_less_any_that_has_left_its_site_Å": [1.728, 1.746, 1.764, 1.784, 1.804]}, "barrier_eV": [2.111, 2.011, 1.912, 1.814, 1.716]}, "uniaxial_stress_along_[1 0 0]_unless_another_is_named": {"strain_%": [-1.0, 0.0, 1.0], "stress_GPa": [-4.33, 0.0, 4.08], "volume_change_per_unit_strain": 0.62, "lowest_form": {"direction": ["[1 1 0]", null, "[1 0 0]"], "mean_distance_from_Na_to_its_4_nearest_O_Å": [2.014, 2.017, 2.021], "mean_distance_from_an_empty_site_of_Be_to_its_neighbours_Å": [1.813, 1.821, 1.829]}, "saddle": {"direction": ["[1 0 0]", null, "[0 1 0]"], "mean_distance_from_Na_to_its_4_nearest_O_Å": [1.994, 1.997, 2.004], "mean_distance_from_an_empty_site_of_Be_to_its_neighbours_less_any_that_has_left_its_site_Å": [1.758, 1.764, 1.773]}, "barrier_eV": [1.91, 1.912, 1.825]}}, "run_times": ["r²SCAN relaxation and search for lower states of the perfect supercell, in the DFT code (224 atoms): 176 s on 8 vCPUs (AMD EPYC).", "r²SCAN relaxation and search for lower states, in the DFT code (223 atoms): 189 s on 8 vCPUs (AMD EPYC 9755).", "r²SCAN relaxations and searches for lower states under strain of the perfect supercell, in the DFT code, 5 runs (224 atoms): 192 to 613 s each on 8 vCPUs (AMD EPYC).", "r²SCAN relaxations and searches for lower states under strain, in the DFT code (223 atoms): 977 s on 8 vCPUs (AMD EPYC 9755).", "r²SCAN saddle search and search for lower states, in the DFT code (223 atoms): 622 s on 8 vCPUs (AMD EPYC 9755).", "r²SCAN saddle searches and searches for lower states under strain, in the DFT code (223 atoms): 1,299 s on 8 vCPUs (AMD EPYC 9755).", "HSE06 relaxation and search for lower states of the perfect supercell, in the DFT code (224 atoms): 24 s on one H200.", "HSE06 relaxation and search for lower states, in the DFT code (223 atoms): 22 s on one H100.", "HSE06 saddle search and search for lower states, in the DFT code (223 atoms): 30 s on one H100.", "PBEsol relaxation and search for lower states of the perfect supercell, in the DFT code (224 atoms): 72 s on 8 vCPUs (AMD EPYC).", "PBEsol relaxation and search for lower states, in the DFT code (223 atoms): 93 s on 8 vCPUs (AMD EPYC 9755).", "PBEsol saddle search and search for lower states, in the DFT code (223 atoms): 135 s on 8 vCPUs (AMD EPYC 9755)."]}